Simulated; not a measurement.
{"formula": "La8GaSn2", "space_group": "C2/m", "property": "magnetic ground state among collinear orders", "method": {"name": "r²SCAN", "program": "dft", "known_error": "On metals with no moment on V to Ni or in an f shell in our tests, it told rightly whether a magnet has a net moment or is an antiferromagnet in 4 of 7, gave moments to 7 of 18 that have no magnetic order, and made weak magnets' moments several times too large. Its competing phases and elements may have used any of our builds. Put on one zero, their energies agreed within 0.13 meV per atom in nine of ten, but about one magnetic run in fifty ended in another state."}, "notes": ["The moments are spins alone, and a site's is that within a sphere whose radius is about 0.4 of its atom's shortest bond.", "A label such as La2 counts that element's sites, in the structure's order.", "The values with spin–orbit coupling rest on a further run, with no atom moved and the spins started along c. All the others leave it out.", "The polarisation is averaged over about 0.1 eV."], "caution": "Some of these results are doubtful; see the notes after them.", "values": {"magnetic_order": "ferromagnetic", "kind_of_order_is_decided_in_this_method": false, "net_moment_μB_per_formula_unit": 1.0, "magnetisation_T": 0.032, "site_moments_μB": {"La2": 0.06, "La3": 0.17}, "spin_polarisation_at_fermi_level_percent": 13, "with_spin_orbit": {"net_spin_moment_μB_per_formula_unit": 0.77}, "without_it_on_the_same_k_points": {"net_spin_moment_μB_per_formula_unit": 0.78}, "list_of_orders": [{"order": "parallel spins", "energy_meV_per_magnetic_atom": 0}, {"order": "spins opposed in all of the La3–La3 pairs at 8.33 Å", "energy_meV_per_magnetic_atom": 1.1}, {"order": "no moments", "energy_meV_per_magnetic_atom": 3.3}]}, "structure": {"cell": {"a": 19.852, "b": 5.386, "c": 7.079, "beta": 108.22}, "sites": [["La", "4i", 0.0873, 0, 0.4626], ["La", "4i", 0.1548, 0, 0.9902], ["La", "4i", 0.2833, 0, 0.6953], ["La", "4i", 0.4968, 0, 0.2295], ["Ga", "2a", 0, 0, 0], ["Sn", "4i", 0.3291, 0, 0.2704]], "relaxed_in": "r²SCAN", "starting_structure": "a calculated one from the Alexandria database"}, "ground_state": {"method": "r²SCAN", "program": "dft", "energy_above_hull_meV_per_atom": 60}, "notes_on_the_results": {"notes": ["By their coarse meshes of k-points, the list's energies can be several meV off.", "The magnetic order is undecided, since the lowest states are too close to rank with confidence. One of them has opposed spins and no net moment, and the values are for another. DFT often gives a metal weak moments that the real one lacks, so this one's may not be real.", "No state is clearly lower than this one, of those found from 13 collinear starts. The list's distances and energies, per magnetic atom, are from rougher runs with fewer k-points, on the structure relaxed from parallel spins. With the full k-points, and relaxed only where that promised a gain, the best other state lies 0.9 meV per magnetic atom higher. One rougher run, whose opposed spins are slight within the atomic spheres, ended 2.0 meV per magnetic atom above parallel spins, and isn't counted among the other states. The atoms that count as magnetic here are 1/4 of the La."]}}